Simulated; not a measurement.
{"formula": "SrNiSn2", "space_group": "R-3m", "property": "plasma frequency and Fermi velocity", "method": {"name": "r²SCAN", "program": "The DFT code and BoltzTraP2 26.3.1", "known_error": "In our tests on 28 metals, its plasma frequencies missed the measured ones by 13% in the median and were mostly too high, most of all in the magnets Fe and FeSn, at 1.7 and 2.6 times the measured."}, "notes": ["BoltzTraP2 interpolated the bands from 264 irreducible k-points. The sums over the Fermi surface are at 300 K, without spin–orbit coupling. The plasma frequency is Drude's, unscreened. All electrons are taken to have one mean free path λ, which isn't calculated. Correlations that make electrons heavier are left out."], "structure": {"cell": {"a": 4.326, "c": 18.583}, "sites": [["Sr", "3a", 0, 0, 0], ["Ni", "3b", 0, 0, 0.5], ["Sn", "6c", 0, 0, 0.2135]], "relaxed_in": "r²SCAN", "starting_structure": "a calculated one from the Alexandria database"}, "values": {"plasma_frequency_eV": 4.43, "rms_fermi_velocity_1e5_m_per_s": 7.39, "resistivity_times_mean_free_path_1e-16_ohm_m2": 18.8, "lowest_plasma_frequency_eV": 3.38, "highest_plasma_frequency_eV": 4.87, "resistivity_times_mean_free_path_along_best_axis_1e-16_ohm_m2": 15.8, "resistivity_times_mean_free_path_along_worst_axis_1e-16_ohm_m2": 30.9}, "ground_state": {"method": "r²SCAN", "program": "dft", "energy_above_hull_meV_per_atom": 46, "magnetic_order": "none"}, "notes_on_the_results": {"notes": ["The plasma frequency is 4.87 eV in the ab plane and 3.38 along c, with a root mean square of 4.43. On their own k-mesh, these sums have 0.35 states per eV and atom at the Fermi level.", "The resistivity times λ is 15.8 × 10⁻¹⁶ Ω m² in the ab plane and 30.9 along c, with a harmonic mean of 18.8.", "The remaining notes are on the crystal's structure and ground state.", "The crystal lies 46 meV per atom above another structure of this formula, one from the Materials Project in space group Cmcm."]}, "run_times": {"this_property": ["r²SCAN single point with band energies, 3 runs (4 atoms, 500 k-points): from 7 s (bands at 98 k-points) to 11 s (bands at 320 k-points) on 4 vCPUs, summing to 26 s.", "BoltzTraP2, band interpolation and Boltzmann transport, 2 runs (4 atoms, 4 bands): 6 s (98 irreducible k-points) and 6 s (264 irreducible k-points) on 4 vCPUs (AMD EPYC).", "Together these used 2.5 vCPU-minutes."]}}